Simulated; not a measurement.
{"formula": "Mg5PdIn2", "space_group": "I4/mmm", "property": "optical response and colour of a metal", "method": {"name": "r²SCAN", "program": "dft", "known_error": "In our tests on 21 metals, its reflectance near 633 nm missed the measured one by 4 percentage points in the median, but by 19 to 28 in copper, TiN and AuAl₂, and in an earlier test by 38 in VN."}, "notes": ["The spectrum is that of independent particles, without local fields or spin–orbit coupling. The free electrons' damping isn't calculated, but taken as 0.1 eV. The transitions between bands are smeared by 0.1 eV, and their lifetimes, which would smooth peaks and dips, are left out.", "A reflectance is a flat surface's at normal incidence, and the colour is that of its mirror reflection in daylight. They and ε are means over polarisations. The film is free-standing and has that mean ε, and the sunlight is AM1.5G. The sphere is far smaller than the wavelength, and a value for a range is a mean over photon energy.", "The lowest plasmon is taken as the first energy at which ε₁ rises through zero with an ε₂ under 2, or under 5 if that zero is sharp. The strongest peak of energy loss can lie far higher. Over 8 eV ε₁ often grazes zero, so the plasmon can be many eV wide, and another zero could have counted. Its energy hasn't been tested against measurement."], "structure": {"cell": {"a": 4.343, "c": 17.302}, "sites": [["Mg", "2a", 0, 0, 0], ["Mg", "8g", 0, 0.5, 0.1148], ["Pd", "2b", 0, 0, 0.5], ["In", "4e", 0, 0, 0.2468]], "relaxed_in": "r²SCAN", "starting_structure": "a calculated one from the Alexandria database"}, "values": {"unscreened_plasma_energy_of_free_electrons_eV": 7.19, "least_unscreened_plasma_energy_over_polarisations_eV": 6.68, "polarisation_of_plasmon_and_onset": "across c", "lowest_plasmon_eV": 12.06, "interband_onset_eV": null, "reflectance_percent": {"450 nm": 78, "550 nm": 80, "633 nm": 80, "650 nm": 80}, "permittivity_at_633_nm": {"ε1": -25, "ε2": 18}, "interband_ε2": {"0.5 eV": 91, "0.75 eV": 68, "1 eV": 34, "1.25 eV": 27, "1.5 eV": 32, "2 eV": 17, "3 eV": 7.0, "5 eV": 2.1}, "plasmonic_quality_−ε1/ε2_at_633_nm": 1.3, "colour_CIELAB": {"L*": 92, "a*": 0, "b*": 2, "C*": 2}, "sunlight_absorbed_by_an_opaque_piece_percent": 19, "daylight_through_a_10_nm_film_percent": 20, "width_of_hyperbolic_range_eV": 0.0, "absorption_of_a_small_sphere_in_water_um2_per_um3": {"400 to 700 nm": 10, "700 to 1350 nm": 2.4}, "mean_interband_ε2_from_800_to_2500_nm": 46}, "ground_state": {"method": "r²SCAN", "program": "dft", "energy_above_hull_meV_per_atom": 77, "magnetic_order": "none"}, "notes_on_the_results": {"notes": ["The free electrons' plasma energy is 7.19 eV (7.4 across c and 6.7 along c). The plasmon is given for light polarised across c, where the crystal conducts best. With the transitions between bands, the lowest plasmon lies at 12.06 eV, where that polarisation's ε₁ rises through zero and ε₂, with the free electrons' part, is 0.37.", "For light polarised across c, the ε₂ of the transitions between bands is already over 1 at 0.3 eV, the lowest energy that is looked at, so no onset is given. A clear window, in which it stays under 1 just above the plasmon, is looked for only where the plasmon lies under 5 eV.", "At 633 nm, by axis, ε is −28 + 16i across c and −17 + 24i along c. Depending on the polarisation, it reflects 84% across c and 72% along c, a contrast of 12 points.", "The absorption of a small sphere of it in water has no strong, clear peak between 0.5 and 5 eV, but rises to 178 μm² per μm³ by 5 eV. The sphere's plasmon needs ε₁ near −3.5 and a small ε₂."]}, "run_times": {"this_property": ["r²SCAN single point with independent-particle optics (8 atoms, 400 k-points, 200-point k-mesh for the optics, 102 bands, k·p interpolation between the k-points): 46 s on 4 vCPUs (AMD EPYC)."]}}